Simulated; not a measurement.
{"formula": "Zr4MnPd", "space_group": "P4/mcc", "property": "relaxed structure and formation energy", "method": {"name": "r²SCAN", "program": "dft", "known_error": "On magnetic metals in our tests, it missed measured formation enthalpies by 0.08 eV per atom and volumes by 2% on average. Its competing phases and elements may have used any of our builds. Put on one zero, their energies agreed within 0.13 meV per atom in nine of ten, but about one magnetic run in fifty ended in another state."}, "notes": ["A learned potential took the relaxation's first steps, and DFT finished it. No distortion of lower symmetry was looked for, except any that an order of spins or orbitals brings, so the crystal may be unstable against one.", "The hull is built from a list of measured and predicted phases of these elements, in the same method. Most of those were relaxed by a learned potential and then loosely by DFT, which in a few left the potential's cell as it was.", "In our tests the cohesive energies of 22 transition metals missed by 0.4 eV per atom on average, and a compound carries its elements' errors in proportion.", "The states at the Fermi level are averaged over about 0.1 eV.", "The formation energy is relative to ω-Zr (lower in r²SCAN than its usual form), antiferromagnetic δ-Mn (lower in r²SCAN than its usual form) and fcc Pd (ferromagnetic in r²SCAN, unlike the real metal; the moments lower that metal by about 10 meV per Pd atom).", "Our list of phases has no other structure of this formula, so none was compared.", "r²SCAN can give a metal moments that are too large, or that the real one lacks, and can choose the wrong order."], "values": {"formation_energy_eV_per_atom": -0.234, "energy_above_hull_meV_per_atom": 54, "cohesive_energy_eV_per_atom": 5.25, "band_gap_eV": 0.0, "states_at_fermi_level_per_eV_per_atom": 0.91, "unenhanced_sommerfeld_coefficient_mJ_per_K2_per_mol_of_atoms": 2.15, "density_g_per_cm3": 7.25, "volume_Å3_per_atom": 20.1, "magnetic_order": "antiferromagnetic", "kind_of_order_is_decided_in_this_method": true, "net_moment_μB_per_formula_unit": 0.0, "dimensions_of_bonding": 3, "is_polar": false, "nearest_neighbours_Å": {"Mn–Mn": 2.68, "Pd–Pd": 2.68, "Zr–Mn": 2.83}, "neighbours": {"Zr": "2 Mn at 2.83 Å, 2 Pd at 2.88 Å and 11 Zr at 3.04 to 3.60 Å", "Mn": "2 Mn at 2.68 Å and 8 Zr at 2.83 Å", "Pd": "2 Pd at 2.68 Å and 8 Zr at 2.88 Å"}, "lowest_mixture_of_other_formulas": [{"formula": "Zr2Pd", "space_group": "I4/mmm", "share_of_atoms": 0.5, "formation_energy_eV_per_atom": -0.49, "structure_is_from": "the Materials Project"}, {"formula": "ZrMn2", "space_group": "P6_3/mmc", "share_of_atoms": 0.25, "formation_energy_eV_per_atom": -0.171, "structure_is_from": "the Materials Project"}, {"formula": "Zr", "share_of_atoms": 0.25}], "energy_above_that_mixture_meV_per_atom": 54}, "structure": {"cell": {"a": 6.703, "c": 5.367}, "sites": [["Zr", "8m", 0.1575, 0.3365, 0], ["Mn", "2a", 0, 0, 0.25], ["Pd", "2c", 0.5, 0.5, 0.25]], "relaxed_in": "r²SCAN", "before_relaxation": {"source": "a calculated one from the Alexandria database", "space_group": "P4/mcc", "cell": {"a": 6.532, "c": 5.587}, "sites": [["Zr", "8m", 0.155, 0.3202, 0], ["Mn", "2a", 0, 0, 0.25], ["Pd", "2c", 0.5, 0.5, 0.25]]}}, "run_times": {"relaxation_and_ground_state": ["The learned potential PET-OMat, first guess at the structure, which DFT may not use (12 atoms): 11 s on 4 vCPUs (AMD EPYC).", "r²SCAN single point, 7 runs (12 atoms): from 10 s (36 k-points, spin-polarised) to 34 s (180 k-points, spin-polarised, light settings) on 4 vCPUs (AMD EPYC), summing to 2.5 min.", "r²SCAN single point, 9 runs (spin-polarised): from 16 s (24 atoms, 90 k-points, light settings) to 53 s (24 atoms, 180 k-points) on 16 vCPUs (AMD EPYC), summing to 3.9 min.", "r²SCAN relaxation, 2 runs (spin-polarised): 27 s (12 atoms, 160 k-points, 7 steps) and 32 s (24 atoms, 80 k-points, 5 steps) on 16 vCPUs (AMD EPYC).", "r²SCAN single point with band energies (24 atoms, 180 k-points, bands at 58 k-points, spin-polarised): 75 s on 16 vCPUs (AMD EPYC).", "Together these used 1.8 vCPU-hours."]}}